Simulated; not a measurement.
{"formula": "CaSn3S4", "space_group": "Pm", "property": "second-order optical susceptibility", "method": {"name": "r²SCAN perturbation theory to third order, for the electrons at low frequency with the ions held, on the structure from r²SCAN+rVV10", "program": "The DFT code, with our own scripts for the figures over directions", "known_error": "In our tests on CdTe, ZnGeP₂, GaAs and ZnO, whose gaps in r²SCAN are under 1.5 eV, the largest entries were 1.2, 1.2, 1.35 and 3.2 times those measured with infrared light (ZnO's by Zu et al., arXiv:2304.14532), and a smaller entry was far rougher."}, "notes": ["The response has local fields but no excitons, and keeps r²SCAN's own gap, which is about 0.7 eV on its k-mesh, though a mesh can miss the band edges.", "d is half of χ⁽²⁾, in Voigt's notation with x along a, y along b and z normal to both. Symmetry, and Kleinman's at low frequency, gives the entries that aren't listed, and all change sign in the inverted crystal.", "A powder's d is Kurtz and Perry's root mean square over orientations, which ignores phase matching. The largest d is a size, without its sign.", "A direction in square brackets is a lattice vector's.", "Where a cation has a lone pair, as Pb, Bi and Sn can, r²SCAN can greatly overstate the polar distortion, as it did in PbTiO₃ and Sn₂P₂S₆.", "The values leave out spin–orbit coupling."], "caution": "The crystal's structure or ground state is in some doubt; see the notes after the results.", "structure": {"cell": {"a": 4.204, "b": 4.015, "c": 11.444, "beta": 95.91}, "sites": [["Ca", "1a", 0, 0, 0], ["Sn", "1a", 0.1316, 0, 0.5137], ["Sn", "1b", 0.4754, 0.5, 0.745], ["Sn", "1b", 0.6082, 0.5, 0.2507], ["S", "1a", 0.1772, 0, 0.2558], ["S", "1a", 0.8878, 0, 0.7561], ["S", "1b", 0.4915, 0.5, 0.9761], ["S", "1b", 0.7225, 0.5, 0.4786]], "relaxed_in": "r²SCAN+rVV10", "starting_structure": "a calculated one from the Open Quantum Materials Database"}, "values": {"powder_d_pm_per_V": 157, "largest_d_with_pump_and_harmonic_polarised_alike_pm_per_V": 343, "light_polarised_for_that_d": "along [102]", "d_pm_per_V": {"d33": 334, "d11": -131, "d31": -98.1, "d32": -87.8, "d13": 56.2, "d12": 34.0}, "refractive_indices_for_light_polarised": {"at θ = 11° from z and φ = 180° from x": 3.462, "at θ = 79° from z and φ = 0° from x": 3.686, "along b": 3.839}, "miller_ratio_pm_per_V": 0.081}, "ground_state": {"method": "r²SCAN+rVV10", "program": "dft", "energy_above_hull_meV_per_atom": 56, "magnetic_order": "none"}, "notes_on_the_results": {"notes": ["Miller's ratio is the powder's d over the cube of the mean linear susceptibility. The run bounds its own numerical error at 0.36 pm/V in an entry of d.", "The remaining notes are on the crystal's structure and ground state.", "At its size, the gap in r²SCAN+rVV10 is typically 20 to 40% too narrow, by our tests, and can be under half the real one."]}, "run_times": {"this_property": ["r²SCAN DFPT Raman tensors and χ⁽²⁾ with their ground state (8 atoms, 72 k-points, 624-point k-mesh for the density and further k-points of its own for the field's response): 55 min on 16 vCPUs (Intel Xeon)."]}}